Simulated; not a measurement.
{"material": "amorphous W₇₈Ti₂₂", "nominal_atomic_percent": {"Ti": 22.0, "W": 78.0}, "how_its_cells_were_made": "The learned potential PET-MAD-S 1.6 cooled 6 melts of about 100 atoms (starting temperature 2900 to 3200 K) at 23 to 76 K/ps, with its pressure corrected to DFT's, to 45% of their starting temperature, and then to 300 K in a few ps. VASP, in r²SCAN at one k-point, without spin, then relaxed each glass's atoms and volume at 0 K. So fast a quench leaves more disorder than a real glass has, and the composition may really crystallise or unmix.", "cells": 6, "density": {"method": "The volume that VASP's r²SCAN gave after the learned potential's quench.", "known_error": "Against 31 measured amorphous metals it was 3% high on average, and its root-mean-square error in a change was 9%.", "g_per_cm3": 15.5}, "resistivity": {"method": "Calculated by the Kubo–Greenwood formula, in r²SCAN without spin, by our plane-wave PAW DFT code, at 500 eV on a shifted 3×3×3 mesh. The formula's delta function is broadened to a half-width of 0.1 eV at 1/e of its height. The cells' conductivities are averaged over the axes and then over the cells. The structure is VASP's relaxed one, with no thermal motion, so the temperature enters only by the Fermi function. Spin–orbit coupling, localisation beyond the cell, and a real sample's impurities, voids and surfaces are left out.", "known_error": "It narrowly missed our bar on 93 measured amorphous metals with under 40% of Mn, Fe and Co. It was about 10% low on average, and the root-mean-square error of the logarithm was 26% (32% among films), against 53% for one constant. By a split made afterwards, the 71 that are based on transition metals give 21% against 28%, with 83% of clearly different pairs in the right order, where our bar is 85%. All ten that measure over 300 µΩ cm came out at 0.4 to 0.7 of that. Only one of the 93 held nitrogen, and none was a boride or phosphide of an early transition metal.", "numerical_tests": "In tests on other cells, a 4×4×4 mesh moved seven resistivities by −2 to +7%. In PBEsol, 200 atoms moved three glasses' by about 1%, and raised a better conductor's by 19%. Our own sum on VASP's matrix elements agreed within 3% in three cells, in r²SCAN and PBEsol.", "cautions": ["Some of these results are doubtful; see the notes after them."], "at_300_k_microohm_cm": 147.0, "its_standard_error_over_the_cells": 4.0, "by_cell_microohm_cm": {"1": 141.0, "2": 139.0, "3": 156.0, "4": 161.0, "5": 153.0, "6": 138.0}, "at_other_broadenings_microohm_cm": {"0.05 eV": 154.0, "0.2 eV": 144.0, "0.4 eV": 138.0}, "notes_on_the_results": {"cautions": ["In cells 2, 5 and 6, Bragg reflections are stronger than in most of our glasses, and such partial order can lower the resistivity.", "In cells 3 and 4, the program found no broadening at which the conductivity is level at 300 K.", "Among the checked alloys that were calculated at 100 to 200 µΩ cm, one constant did as well as this method (22%), so a small difference from another such alloy may not be real."]}}, "thermal_conductivity": {"method": "The electrons' part is from the same Kubo–Greenwood sums, in r²SCAN without spin, by our plane-wave PAW DFT code. The vibrations' part is by the harmonic theory of Allen and Feldman, in r²SCAN without spin, by our plane-wave PAW DFT code. That relaxed the atoms of cells 1 and 2 again, and found the force constants by perturbation theory, at 500 eV and Γ with the levels smeared by 0.2 eV. They were interpolated to 4×4×4 wavevectors, and the theory's delta function was given a standard deviation of 0.47 to 0.48 meV. The structure is frozen at every temperature. Anharmonicity and the long free paths of sound waves are left out.", "known_error": "It failed our check on 17 totals from laboratories, with a root-mean-square error of the logarithm of 44%, against 42% for a guess from one resistivity for all. Without one paper's three Fe–Sn films, whose values are indirect, those are 27 and 39%. By a split made afterwards, the seven non-magnetic ones, all bulk glasses of Zr or Pd, give 9 and 15%, but are too few to judge by. The electrons' part has the resistivity's error. In five non-magnetic glasses the vibrations' part was 0.4 to 0.8 of what the measured total leaves after the Wiedemann–Franz law. Only room temperature was compared.", "total_at_300_k_w_per_m_k": 5.52, "electrons_part_at_300_k_w_per_m_k": 5.01, "their_lorenz_number_v2_per_k2": 2.46e-08, "vibrations_part_at_300_k_w_per_m_k": 0.51, "total_by_temperature_w_per_m_k": {"100 K": 2.08, "150 K": 2.96, "200 K": 3.82, "250 K": 4.67, "300 K": 5.52, "400 K": 7.24, "500 K": 9.0, "600 K": 10.8}}, "thermopower": {"method": "The same Kubo–Greenwood sums, in r²SCAN without spin, by our plane-wave PAW DFT code.", "known_error": "It isn't converged in the mesh or the broadening, and halving or doubling that flipped its sign in about a third of 270 alloys. In three papers' nine glasses, eight of them based on Ca or Ga, its sign was right, and its root-mean-square error was 4 µV/K, against 6 for guessing zero. It didn't follow their changes with composition.", "at_300_k_microvolt_per_k": 1.1, "its_standard_error_over_the_cells": 2.0, "at_other_broadenings_microvolt_per_k": {"0.05 eV": 1.6, "0.2 eV": 1.1}}, "density_of_states": {"method": "Our sums over the same levels, in r²SCAN without spin, by our plane-wave PAW DFT code, each broadened by exp(−x²/s²) with s = 0.15 eV, and counting both spins.", "known_error": "It wasn't checked against measurements. A measured Sommerfeld coefficient is larger than the bare one, by the electrons' coupling to vibrations and spins.", "at_the_fermi_level_per_ev_and_atom": 0.77, "bare_sommerfeld_coefficient_mj_per_k2_and_mole_of_atoms": 1.8, "by_depth_below_the_fermi_level_per_ev_and_atom": {"0.5 eV": 0.91, "1 eV": 1.02, "1.5 eV": 1.13, "2 eV": 1.22, "2.5 eV": 1.26, "3 eV": 1.1, "3.5 eV": 0.78, "4 eV": 0.69, "4.5 eV": 0.77, "5 eV": 0.73, "5.5 eV": 0.44, "6 eV": 0.23, "6.5 eV": 0.14, "7 eV": 0.1, "7.5 eV": 0.08, "8 eV": 0.06}}, "thermodynamics": {"method": "Our harmonic sums over the modes of cells 1 and 2, in r²SCAN without spin, by our plane-wave PAW DFT code, at constant volume and with no part for electrons or spins.", "known_error": "They weren't checked against measurements. They leave out anharmonicity, expansion, the glass transition and the configurational entropy.", "heat_capacity_j_per_g_k": {"100 K": 0.109, "150 K": 0.133, "200 K": 0.144, "250 K": 0.15, "300 K": 0.154, "400 K": 0.157, "500 K": 0.159, "600 K": 0.16}, "vibrational_entropy_at_300_k_j_per_k_and_mole_of_atoms": 35.9, "zero_point_energy_mev_per_atom": 28.7}, "notes_on_the_results": {"remarks": ["5 of the 6 melts showed Bragg peaks at first, and ended amorphous only when cooled again, faster."]}, "run_times": ["r²SCAN ground state and Kubo–Greenwood sums in our DFT code, 6 runs (100 atoms): 316 to 433 s each on 16 vCPUs (AMD EPYC).", "r²SCAN relaxation, perturbation theory and Allen–Feldman sums in our DFT code, 2 runs (100 atoms): 549 to 746 s each on 16 vCPUs (AMD EPYC)."]}